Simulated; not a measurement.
{"formula": "FePO4", "space_group": "Pnma", "property": "magnetic ground state among collinear orders", "method": {"name": "r²SCAN+U (U = 2.5 eV on Fe)", "program": "dft", "known_error": "On oxides and halides with a U in our tests, it told rightly whether a magnet has a net moment or is an antiferromagnet in 158 of 184, missed measured ordered moments by 0.3 μB on average, and gave an order to 10 of 11 that really have none."}, "notes": ["The moments are spins alone, and a site's is that within a sphere whose radius is about 0.4 of its atom's shortest bond.", "A label such as O1 counts that element's sites, in the structure's order.", "In our tests on oxides, the gap in r²SCAN with a U missed measured ones by 0.5 eV on average, and was about as often too wide as too narrow."], "caution": "Some of these results are doubtful; see the notes after them.", "structure": {"cell": {"a": 9.853, "b": 5.814, "c": 4.807}, "sites": [["Fe", "4c", 0.2258, 0.25, 0.0437], ["P", "4c", 0.4055, 0.25, 0.5964], ["O", "4c", 0.0561, 0.25, 0.8407], ["O", "4c", 0.3811, 0.25, 0.2858], ["O", "8d", 0.1692, 0.5452, 0.2436]], "relaxed_in": "r²SCAN+U (U = 2.5 eV on Fe)", "starting_structure": "a measured one from the Crystallography Open Database"}, "values": {"magnetic_order": "antiferromagnetic", "kind_of_order_is_decided_in_this_method": true, "net_moment_μB_per_formula_unit": 0.0, "site_moments_μB": {"Fe": [3.97, -3.97], "O1": [0.08, -0.08], "O2": [0.09, -0.09]}, "list_of_orders": [{"order": "the ground state's order (spins opposed in all of the Fe–Fe pairs at 3.81 Å, none at 4.81 Å, none at 5.30 Å and all at 5.34 Å)", "energy_meV_per_magnetic_atom": -54}, {"order": "spins opposed in all of the Fe–Fe pairs at 3.81 Å, none at 4.81 Å, all at 5.30 Å and none at 5.34 Å", "energy_meV_per_magnetic_atom": -52}, {"order": "spins opposed in half of the Fe–Fe pairs at 3.81 Å, all at 4.81 Å, all at 5.30 Å and half at 5.34 Å", "energy_meV_per_magnetic_atom": -39}, {"order": "spins opposed in half of the Fe–Fe pairs at 3.81 Å, none at 4.81 Å, all at 5.30 Å and half at 5.34 Å", "energy_meV_per_magnetic_atom": -39}, {"order": "parallel spins", "energy_meV_per_magnetic_atom": 0}]}, "measured": ["The measured magnetic order is antiferromagnetic, at 2 K, by neutron diffraction, on a powder (Rousse et al., Chemistry of Materials, 2003).", "The measured ordered moment of its Fe atoms is 4.15 μB, at 2 K, by neutron diffraction, on a powder (Rousse et al., Chemistry of Materials, 2003).", "A real order can be non-collinear, or repeat over a longer distance than any of the few arrangements that are calculated.", "An ordered moment that is measured by neutrons includes the orbital part, and in an antiferromagnet is lowered by zero-point fluctuations of the spins, while a calculated one is the spin within a sphere."], "ground_state": {"method": "r²SCAN+U", "program": "dft", "energy_above_hull_meV_per_atom": 0}, "notes_on_the_results": {"notes": ["By their coarse meshes of k-points, the list's energies can be several meV off.", "Spins are opposed in all of the Fe–Fe pairs at 3.80 Å and in none at 4.81 Å. The spins form alternating (010) layers, 2.9 Å apart.", "This is the lowest state found from 14 collinear starts. The list's distances and energies, per Fe, are from rougher runs with fewer k-points, on the structure relaxed from parallel spins. With the two compared states relaxed and with the full k-points, this state lies 56 meV per Fe below parallel spins. The list leaves out further states, from −39 up."]}}